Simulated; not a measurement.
{"formula": "Ba3CaMo2O9", "space_group": "C2", "property": "phonon spectrum", "method": {"name": "harmonic phonons by finite displacements in r²SCAN+U", "program": "The DFT code for the forces and phonopy 4.13 for the interpolation, with our own scripts for the force constants and sums", "known_error": "In our tests of r²SCAN on magnetic insulators, mostly with a U, the highest optical frequency at Γ, without any longitudinal shift, was typically 1% from the measured one and at worst 35% (17 crystals), and the entropy, which lacks the spins' part, up to 22% too low (4)."}, "notes": ["The force constants are from frozen waves at 6 distinct wavevectors, on a superlattice that is at least 11 Å across.", "The LO–TO splitting is from Born charges and ε∞ found by perturbation theory with PBEsol+U, on the crystal as relaxed in PBEsol+U, with a U of 4.38 eV on Mo, so the longitudinal modes and the highest frequency are less sure than the rest.", "The sums over the modes are given whether or not the crystal survives to each temperature, and leave out anharmonicity, thermal expansion and the spins' part.", "An instability between the calculated wavevectors could be missed, as could a weak one to a uniform strain.", "The Debye temperature is that of a Debye spectrum with the same mean frequency, and can lie far from the usual one, which rests on the sound waves.", "The dispersion's lines are in the reciprocal axes of the conventional cell, and run from Γ up to the wave that doubles the primitive cell. A point with * is interpolated, which is least sure for the lowest branches, and can make a real mode imaginary. At ζ = 0 the longitudinal modes have their shift for that direction.", "Wavevectors q are in the reciprocal axes of the conventional cell.", "The remaining notes are on the crystal's structure and ground state.", "The gap in r²SCAN+U may be too narrow, but a U on Mo or W can also open a gap in a crystal that is really a metal.", "r²SCAN+U can choose the wrong magnetic order, or give one to a crystal that really has none.", "A U can give moments to a compound with one d electron that really has none, as it does the metal SrVO₃, and VO₂, whose ions really pair.", "With a U, an order of the d orbitals can distort a crystal far more than it really does."], "caution": "Some of these results are doubtful; see the notes after them.", "values": {"has_imaginary_modes": false, "highest_frequency_cm-1": 809, "optical_frequencies_at_gamma_cm-1": [81, 87, 87, 89, 90, 94, 97, 106, 114, 120, 124, 130, 131, 134, 136, 202, 225, 244, 257, 267, 268, 274, 277, 284, 302, 310, 322, 334, 339, 361, 369, 391, 393, 493, 549, 567, 591, 604, 638, 644, 768, 809], "frequencies_at_zone_boundary_cm-1": {"q = (0, 0, 1/2)": [31, 53, 57, 64, 67, 68, 79, 84, 97, 100, 107, 108, 134, 134, 137, 144, 154, 156, 175, 233, 244, 249, 256, 274, 281, 288, 307, 309, 322, 331, 332, 357, 363, 371, 406, 406, 496, 551, 591, 601, 635, 646, 688, 788, 808], "q = (1, 0, 0)": [67, 69, 76, 80, 81, 83, 87, 90, 93, 105, 136, 138, 139, 154, 156, 159, 186, 193, 206, 211, 226, 247, 260, 265, 268, 278, 289, 305, 322, 330, 336, 361, 368, 397, 407, 427, 496, 543, 553, 609, 640, 640, 711, 771, 791], "q = (1/2, 1/2, 0)": [71, 72, 76, 79, 82, 85, 88, 94, 99, 105, 136, 140, 147, 150, 164, 174, 182, 193, 201, 216, 224, 249, 256, 260, 285, 290, 307, 311, 313, 325, 345, 360, 375, 394, 405, 412, 494, 550, 559, 595, 611, 657, 764, 768, 771], "q = (1, 0, 1/2)": [72, 75, 83, 84, 84, 86, 89, 92, 111, 120, 126, 131, 134, 146, 164, 170, 184, 184, 193, 202, 228, 249, 255, 263, 265, 287, 296, 302, 312, 325, 347, 348, 353, 395, 399, 440, 492, 546, 569, 616, 637, 637, 692, 772, 796], "q = (1/2, 1/2, 1/2)": [75, 76, 80, 82, 82, 86, 88, 96, 113, 121, 128, 135, 140, 151, 160, 171, 184, 188, 201, 209, 246, 256, 262, 273, 276, 294, 297, 313, 315, 322, 325, 338, 363, 402, 407, 417, 493, 548, 557, 595, 616, 665, 746, 766, 776]}, "dispersion_cm-1": {"(ζ, 0, 0)": {"ζ = 0": [0, 0, 0, 81, 87, 87, 89, 89, 94, 97, 114, 115, 123, 130, 131, 134, 136, 151, 202, 227, 244, 262, 267, 274, 277, 279, 292, 310, 321, 333, 334, 361, 366, 384, 393, 404, 539, 549, 567, 591, 633, 644, 686, 773, 809], "ζ = 1/2*": [48, 51, 74, 81, 82, 84, 88, 92, 96, 97, 121, 124, 130, 138, 144, 151, 160, 176, 201, 222, 233, 252, 261, 265, 275, 285, 287, 304, 321, 335, 339, 358, 368, 392, 398, 417, 516, 545, 560, 604, 635, 643, 698, 772, 800], "ζ = 1": [67, 69, 76, 80, 81, 83, 87, 90, 93, 105, 136, 138, 139, 154, 156, 159, 186, 193, 206, 211, 226, 247, 260, 265, 268, 278, 289, 305, 322, 330, 336, 361, 368, 397, 407, 427, 496, 543, 553, 609, 640, 640, 711, 771, 791]}, "(0, ζ, 0)": {"ζ = 0": [0, 0, 0, 81, 87, 87, 89, 94, 95, 97, 106, 120, 124, 130, 131, 134, 135, 146, 221, 225, 247, 257, 268, 268, 277, 284, 301, 302, 322, 326, 339, 358, 369, 386, 391, 396, 493, 567, 575, 602, 604, 638, 736, 768, 809], "ζ = 1/2*": [69, 73, 74, 79, 79, 88, 90, 96, 105, 117, 128, 135, 146, 148, 159, 171, 185, 185, 213, 213, 234, 238, 257, 259, 286, 287, 307, 312, 318, 330, 346, 359, 364, 399, 404, 411, 494, 549, 558, 601, 602, 657, 766, 766, 774], "ζ = 1": [67, 69, 76, 80, 81, 83, 87, 90, 93, 105, 136, 138, 139, 154, 156, 159, 186, 193, 206, 211, 226, 247, 260, 265, 268, 278, 289, 305, 322, 330, 336, 361, 368, 397, 407, 427, 496, 543, 553, 609, 640, 640, 711, 771, 791]}, "(0, 0, ζ)": {"ζ = 0": [0, 0, 0, 81, 87, 89, 89, 91, 94, 97, 112, 114, 124, 130, 130, 131, 136, 148, 202, 227, 244, 265, 267, 270, 274, 277, 298, 310, 312, 334, 339, 361, 366, 387, 393, 396, 496, 549, 591, 600, 637, 644, 675, 788, 809], "ζ = 1/4*": [37, 39, 59, 65, 77, 78, 83, 87, 92, 99, 105, 108, 121, 124, 141, 145, 146, 150, 195, 235, 238, 255, 257, 273, 281, 283, 303, 311, 318, 331, 335, 362, 364, 373, 399, 405, 496, 550, 591, 600, 636, 645, 682, 788, 808], "ζ = 1/2": [31, 53, 57, 64, 67, 68, 79, 84, 97, 100, 107, 108, 134, 134, 137, 144, 154, 156, 175, 233, 244, 249, 256, 274, 281, 288, 307, 309, 322, 331, 332, 357, 363, 371, 406, 406, 496, 551, 591, 601, 635, 646, 688, 788, 808]}}, "density_of_states": {"bin_width_cm-1": 50, "percent_of_modes": [1, 18, 13, 9, 7, 12, 10, 6, 5, 2, 2, 4, 4, 1, 2, 4, 0]}, "mean_frequency_cm-1": 296, "mean_frequency_by_element_cm-1": {"Ba": 94, "Ca": 274, "Mo": 256, "O": 375}, "debye_temperature_of_the_mean_frequency_K": 568, "widest_gap_cm-1": 52, "branch_groups": [{"branches": 36, "range_cm-1": [0, 440], "kinetic_energy_percent": {"O": 52, "Ba": 25, "Mo": 15}}, {"branches": 9, "range_cm-1": [492, 809], "kinetic_energy_percent": {"O": 93}}], "zero_point_energy_meV_per_atom": 55.1, "vibrational_free_energy_meV_per_atom": {"50 K": 55, "100 K": 52, "200 K": 39, "298 K": 18, "600 K": -87, "1000 K": -282}, "vibrational_entropy_J_per_K_mol_atoms": {"50 K": 2.3, "100 K": 7.6, "200 K": 17.3, "298 K": 24.9, "600 K": 40.4, "1000 K": 52.7}, "isochoric_heat_capacity_J_per_K_mol_atoms": {"50 K": 4.9, "100 K": 10.6, "200 K": 17.3, "298 K": 20.4, "600 K": 23.5, "1000 K": 24.4}, "isochoric_specific_heat_at_298_K_J_per_g_K": 0.389, "mean_on_site_force_constant_N_per_m": {"Ba": 86, "Ca": 191, "Mo": 506, "O": 172}, "rms_displacement_along_one_axis_at_298_K_Å": {"Ba": 0.088, "Ca": 0.066, "Mo": 0.058, "O": 0.103}, "rms_displacement_along_one_axis_at_0_K_Å": {"Ba": 0.038, "Ca": 0.042, "Mo": 0.031, "O": 0.063}, "rms_displacement_by_axis_at_298_K_Å": {"Ba": {"a": 0.087, "b": 0.088, "c": 0.089}, "Ca": {"a": 0.067, "b": 0.065, "c": 0.065}, "Mo": {"a": 0.058, "b": 0.058, "c": 0.058}, "O": {"a": 0.102, "b": 0.104, "c": 0.101}}}, "structure": {"cell": {"a": 10.27, "b": 5.846, "c": 7.241, "beta": 90.74}, "sites": [["Ba", "2a", 0, 0, 0], ["Ba", "4c", 0.1671, 0.4936, 0.3319], ["Ca", "2b", 0, 0.996, 0.5], ["Mo", "4c", 0.1653, 0.4944, 0.8327], ["O", "2a", 0, 0.5008, 0], ["O", "4c", 0.0874, 0.263, 0.6848], ["O", "4c", 0.0919, 0.7333, 0.6954], ["O", "4c", 0.1796, 0.9895, 0.3193], ["O", "4c", 0.2452, 0.2808, 0.0043]], "relaxed_in": "r²SCAN+U (U = 2.7 eV on Mo)", "starting_structure": "a calculated one from the Alexandria database"}, "ground_state": {"method": "r²SCAN+U", "program": "dft", "energy_above_hull_meV_per_atom": 10, "magnetic_order": "antiferromagnetic"}, "notes_on_the_results": {"notes": ["The optical frequencies at Γ are without the shift of the longitudinal modes, which takes none above the highest.", "The zone's boundary is listed only where a wave doubles the cell. The softest mode there has 92% of its kinetic energy on O. O moves furthest.", "The forces are those of its calculated antiferromagnetic order at 0 K.", "Its d or f orbitals are ordered, and how its modes split depends on which of their states the search found.", "The remaining notes are on the crystal's structure and ground state.", "The crystal's relaxation began in space group P-3m1 with 15 atoms in the primitive cell, and didn't keep that symmetry."]}, "run_times": {"this_property": ["r²SCAN+U single point, 215 runs (spin-polarised): from 30 s (30 atoms, 64 k-points) to 97 s (60 atoms, 32 k-points) on 16 vCPUs (AMD EPYC), summing to 3.6 h.", "PBEsol+U single point, 2 runs (30 atoms, 24 k-points, spin-polarised): 32 to 37 s each on 4 vCPUs (AMD EPYC).", "PBEsol+U single point, 2 runs (30 atoms, spin-polarised): 25 s (90 k-points) and 32 s (128 k-points) on 16 vCPUs (AMD EPYC).", "PBEsol+U search for the lowest filling of the orbitals (30 atoms, 8 k-points, spin-polarised, light settings): 2.1 min on 4 vCPUs (AMD EPYC).", "PBEsol+U relaxation (30 atoms, 48 k-points, spin-polarised, 9 steps): 47 s on 16 vCPUs (AMD EPYC).", "PBEsol+U single point with band energies, 3 runs (30 atoms, 90 k-points, spin-polarised): from 42 s (bands at 20 k-points) to 91 s (bands at 119 k-points) on 16 vCPUs (AMD EPYC), summing to 3.0 min.", "PBEsol+U DFPT permittivity and Born charges with their ground state (30 atoms, 60 k-points, further k-points of its own for the field's response, spin-polarised): 3.4 min on 16 vCPUs (AMD EPYC).", "phonopy, phonon spectrum and thermal properties from given force constants (15 atoms): 7 s on 4 vCPUs (AMD EPYC).", "phonopy, phonon density of states from given force constants (15 atoms): 4 s on 4 vCPUs (AMD EPYC).", "phonopy, phonon dispersion from given force constants (15 atoms): 2 s on 4 vCPUs (AMD EPYC).", "Together these used 60 vCPU-hours."]}}